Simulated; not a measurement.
{"formula": "Ti6IrGa", "space_group": "Pm-3", "property": "relaxed structure and formation energy", "method": {"name": "r²SCAN", "program": "dft", "known_error": "On alloys and other crystals with few anions or none in our tests, it missed measured formation enthalpies by 0.05 eV per atom and volumes by 1.5% on average. Its competing phases and elements may have used any of our builds. Put on one zero, their energies agreed within 0.13 meV per atom in nine of ten, but about one magnetic run in fifty ended in another state."}, "notes": ["A learned potential took the relaxation's first steps, and DFT finished it. No distortion of lower symmetry was looked for, except any that an order of spins or orbitals brings, so the crystal may be unstable against one.", "The values with spin–orbit coupling rest on a further run, with no atom moved and the spins started along c. All the others leave it out.", "The hull is built from a list of measured and predicted phases of these elements, in the same method. Most of those were relaxed by a learned potential and then loosely by DFT, which in a few left the potential's cell as it was.", "In our tests the cohesive energies of 22 transition metals missed by 0.4 eV per atom on average, and a compound carries its elements' errors in proportion.", "The states at the Fermi level are averaged over about 0.1 eV.", "The formation energy is relative to ω-Ti (lower in r²SCAN than its usual form), fcc Ir and α-Ga.", "Our list of phases has no other structure of this formula, so none was compared.", "r²SCAN can give a metal moments that are too large, or that the real one lacks, and can choose the wrong order."], "caution": "Some of these results are doubtful; see the notes after them.", "values": {"formation_energy_eV_per_atom": -0.471, "energy_above_hull_meV_per_atom": 9, "cohesive_energy_eV_per_atom": 5.23, "band_gap_eV": 0.0, "states_at_fermi_level_per_eV_per_atom": 0.65, "unenhanced_sommerfeld_coefficient_mJ_per_K2_per_mol_of_atoms": 1.52, "density_g_per_cm3": 7.14, "volume_Å3_per_atom": 15.96, "magnetic_order": "ferromagnetic", "kind_of_order_is_decided_in_this_method": false, "net_moment_μB_per_formula_unit": 3.66, "formation_energy_with_spin_orbit_eV_per_atom": -0.475, "band_gap_with_spin_orbit_eV": 0.0, "states_at_fermi_level_with_spin_orbit_per_eV_per_atom": 0.67, "dimensions_of_bonding": 3, "is_polar": false, "nearest_neighbours_Å": {"Ti–Ti": 2.51, "Ti–Ir": 2.81, "Ti–Ga": 2.82}, "neighbours": {"Ti": "10 Ti (1 at 2.51, 1 at 2.53 and 8 at 3.08 Å), 2 Ir at 2.81 Å and 2 Ga at 2.82 Å", "Ir": "12 Ti at 2.81 Å [icosahedron]", "Ga": "12 Ti at 2.82 Å [icosahedron]"}, "lowest_mixture_of_other_formulas": [{"formula": "Ti3Ga", "space_group": "P6_3/mmc", "share_of_atoms": 0.5, "formation_energy_eV_per_atom": -0.346, "structure_is_from": "the Materials Project"}, {"formula": "Ti3Ir", "space_group": "Pm-3n", "share_of_atoms": 0.5, "formation_energy_eV_per_atom": -0.614, "structure_is_from": "the Materials Project"}], "energy_above_that_mixture_meV_per_atom": 9}, "structure": {"cell": {"a": 5.035}, "sites": [["Ti", "6f", 0.2493, 0, 0.5], ["Ir", "1a", 0, 0, 0], ["Ga", "1b", 0.5, 0.5, 0.5]], "relaxed_in": "r²SCAN", "before_relaxation": {"source": "a calculated one from the Open Quantum Materials Database", "space_group": "Pm-3", "cell": {"a": 5.022}, "sites": [["Ti", "6f", 0.2443, 0, 0.5], ["Ir", "1a", 0, 0, 0], ["Ga", "1b", 0.5, 0.5, 0.5]]}}, "notes_on_the_results": {"notes": ["The relaxed crystal is itself among the listed phases, one from OQMD.", "The magnetic order is undecided, since the lowest states are too close to rank with confidence."]}, "run_times": {"relaxation_and_ground_state": ["The learned potential PET-MAD, first guess at the structure, which DFT may not use (8 atoms): 14 s on 4 vCPUs (AMD EPYC).", "r²SCAN single point, 7 runs (8 atoms): from 9 s (5×5×5 k-mesh, spin-polarised) to 31 s (864 k-points, spin-polarised) on 4 vCPUs, summing to 2.1 min.", "r²SCAN single point, 4 runs (16 atoms, spin-polarised): from 13 s (6×6×6 k-mesh, light settings) to 43 s (432 k-points) on 16 vCPUs (AMD EPYC), summing to 1.9 min.", "r²SCAN relaxation, 2 runs (8 atoms, 432 k-points): 19 s (spin-polarised, 5 steps) and 21 s (6 steps) on 4 vCPUs.", "r²SCAN relaxation (16 atoms, 144 k-points, spin-polarised, 7 steps): 53 s on 16 vCPUs (AMD EPYC).", "r²SCAN single point, 5 runs (spin-polarised): from 19 s (16 atoms, 6×6×6 k-mesh, light settings) to 3.7 min (16 atoms, 216 k-points, light settings) on 16 vCPUs (AMD EPYC), summing to 6.1 min.", "r²SCAN relaxation, 3 runs (16 atoms, spin-polarised): from 57 s (432 k-points, 3 steps) to 1.8 min (144 k-points, 7 steps) on 16 vCPUs (AMD EPYC), summing to 4.0 min.", "r²SCAN relaxation (16 atoms, 162 k-points, spin-polarised, 7 steps): 2.9 min on 4 vCPUs (AMD EPYC 9R45).", "r²SCAN single point with band energies (8 atoms, 864 k-points, bands at 100 k-points, spin-polarised): 16 s on 4 vCPUs (AMD EPYC 9R45).", "r²SCAN single point with density of states (8 atoms, 128 k-points, 1,024-point k-mesh for the density of states, spin-polarised): 18 s on 4 vCPUs (Intel Xeon Platinum 8488C).", "r²SCAN+SOC single point with density of states (8 atoms, 128 k-points, 1,024-point k-mesh for the density of states): 2.2 min on 16 vCPUs (Intel Xeon).", "Together these used 4.5 vCPU-hours."]}}